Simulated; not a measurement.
{"material": "amorphous Y₃₄Hf₃₃Si₃₃ oxide", "family": "amorphous high-κ oxides", "design": {"base": "Hf", "second": "Y", "second_percent": 34, "third": "Si", "third_percent": 33, "fourth": null, "fourth_percent": 0, "nitrogen": 0}, "nominal_atomic_percent": {"Hf": 11.66, "O": 64.66, "Si": 11.66, "Y": 12.01}, "method": "One cell of this glass, which learned potentials quenched from the melt and DFT then relaxed. One cell's values scatter about the glass's. Springs kept the hot anions from pairing. So fast a quench leaves more disorder than a real glass has, and the composition may really crystallise or unmix. VASP then calculated the cells in r²SCAN+rVV10 at one k-point, without spin. A cell counts as relaxed if no force is over 0.15 eV/Å. A learned potential proposes how the ions follow a strain or a field, and directions in which it slides are pinned. That can leave one cell's modulus a fifth too high. The moduli are Voigt's averages, an upper bound. Neighbours are counted within 1.32 times the cation's usual distance to its three nearest anions, and their means are over the cations. The mean bond length averages each kind of bond's median. The formation energy is from the elements' crystals and molecules, whose runs had their own cutoff and k-meshes, with no correction. The electrons' responses are plain r²SCAN's. The spectrum is of independent electrons on a finer mesh, with the empty bands raised by HSE06's shift. Tauc's line is fitted where α is 30,000 to 200,000 per cm, and no gap is given where it ends well below the cells' lowest transitions. The index is at 633 nm, from ε∞ in a finite field, with that spectrum's dispersion.", "check_against_measurements": {"summary": "Against measurements on dense films and bulk glasses of oxides and oxynitrides, this method's mean error, and its root-mean-square error in a change, were: density 1% low and 5% (45 cases); Young's modulus 18% low and 21% (29 cases); index 1% high and 3% (34 cases); dielectric constant κ 3% low and 37% (76 cases); Tauc gap 13% low and 23% (31 cases, and 1 with no value). Over amorphous materials of all sorts, they were 1% high and 2% for 50 bond lengths, and 1% high and 13% for 53 coordination numbers. No formation energy or thermal conductivity was compared.", "properties": {"density": {"bar": "met", "least_change_taken_as_resolved": "12%"}, "Young's modulus": {"bar": "missed, with an error in a change of 21% (23% among films), against a bar of 11% and 64% for predicting no change", "least_change_taken_as_resolved": "26%"}, "refractive index": {"bar": "missed, with an error in a change of 4.1% among films, against a bar of 3.5% and 19% for predicting no change", "least_change_taken_as_resolved": "7%"}, "dielectric constant κ": {"bar": "missed, with an error in a change of 37% (45% among films), against a bar of 15% and 90% for predicting no change", "least_change_taken_as_resolved": "57%"}, "Tauc gap": {"bar": "missed, with an error in a change of 23%, against a bar of 9% and 39% for predicting no change", "least_change_taken_as_resolved": "26%"}, "mean bond length": {"bar": "missed, with an error in a change of 2.7% among films, against a bar of 2% and 22% for predicting no change", "least_change_taken_as_resolved": "4%"}, "mean coordination number": {"bar": "missed, with an error in a change of 13% (15% among films), against a bar of 10% and 69% for predicting no change", "least_change_taken_as_resolved": "17%"}}}, "atoms_in_the_cell": {"Hf": 12, "O": 66, "Si": 12, "Y": 12}, "density_g_per_cm3": 5.813, "youngs_modulus_gpa": 103.862, "mean_coordination": 5.722, "mean_bond_length_angstrom": 2.086, "formation_energy_ev_per_atom": -3.521, "static_dielectric_constant": 13.631, "refractive_index": 1.877, "tauc_gap_ev": 5.8, "bulk_modulus_gpa": 83.181, "shear_modulus_gpa": 40.197, "electronic_dielectric_constant": 3.44, "hse06_gap_between_levels_at_gamma_ev": 5.204, "failures": [], "structure_from_the_learned_potential": {"cubic_cell_side_angstrom": 10.985, "positions_angstrom": {"Hf": [[5.685, 6.633, 8.389], [4.695, 0.89, 4.773], [3.805, 8.08, 5.669], [5.907, 3.374, 10.854], [10.614, 9.357, 6.466], [5.676, 3.355, 6.994], [9.209, 8.801, 3.052], [8.148, 1.164, 5.706], [0.924, 1.465, 5.003], [6.929, 3.622, 3.67], [8.145, 0.17, 8.965], [0.959, 0.327, 8.762]], "O": [[5.726, 2.749, 8.936], [0.393, 8.714, 2.133], [2.892, 1.603, 4.567], [8.167, 9.404, 10.427], [7.769, 4.387, 0.215], [4.956, 1.364, 0.123], [3.717, 7.086, 1.766], [5.988, 7.849, 10.38], [10.073, 7.292, 7.05], [4.91, 1.361, 6.683], [5.161, 7.348, 4.357], [3.691, 6.728, 8.666], [9.673, 4.246, 7.333], [10.008, 7.465, 9.74], [9.076, 10.383, 2.005], [1.196, 10.552, 10.75], [5.325, 8.14, 6.985], [7.76, 6.948, 5.33], [5.151, 3.044, 4.484], [7.156, 0.026, 7.121], [3.127, 10.049, 9.165], [1.411, 3.176, 5.966], [6.687, 5.574, 3.247], [7.318, 3.055, 5.687], [10.875, 8.696, 4.5], [0.733, 0.065, 6.588], [1.546, 5.246, 9.808], [7.8, 6.947, 8.617], [9.541, 2.821, 1.52], [0.522, 9.284, 8.35], [7.162, 8.424, 3.445], [4.498, 9.83, 5.033], [6.194, 10.491, 9.56], [9.018, 10.174, 5.322], [3.817, 3.941, 6.91], [0.151, 2.239, 8.318], [9.032, 4.297, 3.759], [0.185, 2.583, 3.506], [6.192, 5.252, 7.149], [6.218, 9.748, 1.189], [6.462, 2.782, 1.92], [3.969, 3.946, 0.488], [10.012, 2.007, 5.879], [10.121, 4.053, 10.342], [1.362, 3.327, 0.495], [8.846, 9.276, 7.82], [8.462, 1.898, 3.604], [2.545, 1.633, 8.818], [2.193, 8.072, 10.679], [8.981, 7.624, 1.517], [0.389, 6.097, 4.66], [1.272, 5.634, 7.167], [10.022, 0.134, 9.573], [1.045, 10.891, 3.673], [2.58, 4.356, 2.652], [6.715, 0.303, 4.448], [2.912, 6.177, 5.04], [4.858, 0.352, 2.658], [5.698, 5.339, 10.108], [3.489, 10.19, 0.892], [8.556, 1.851, 7.823], [7.994, 1.944, 10.559], [1.777, 7.989, 6.352], [0.43, 5.735, 1.143], [2.504, 8.58, 3.711], [2.927, 1.793, 1.734]], "Si": [[4.049, 0.738, 1.302], [9.688, 2.928, 3.126], [0.551, 4.643, 10.971], [9.176, 7.746, 8.353], [8.908, 3.214, 0.1], [6.721, 6.94, 4.083], [6.553, 9.347, 10.657], [1.477, 6.422, 5.805], [2.535, 9.646, 10.609], [2.707, 3.352, 1.383], [9.895, 2.683, 7.402], [1.067, 9.339, 3.493]], "Y": [[4.631, 8.858, 2.571], [1.423, 7.296, 8.673], [1.739, 6.5, 2.665], [3.111, 3.848, 4.809], [3.722, 6.167, 10.805], [9.45, 5.484, 5.677], [1.944, 3.637, 8.03], [7.198, 0.632, 2.124], [4.517, 0.768, 8.781], [8.011, 6.573, 10.878], [10.29, 9.377, 0.129], [6.931, 9.306, 5.856]]}}, "structure_relaxed_by_dft": {"cubic_cell_side_angstrom": 10.955, "positions_angstrom": {"Hf": [[5.674, 6.608, 8.361], [4.693, 0.899, 4.748], [3.794, 8.063, 5.686], [5.866, 3.344, 10.82], [10.591, 9.331, 6.455], [5.685, 3.346, 6.972], [9.178, 8.744, 3.081], [8.144, 1.154, 5.681], [0.919, 1.479, 4.997], [6.916, 3.608, 3.642], [8.109, 0.157, 8.94], [0.939, 0.344, 8.751]], "O": [[5.732, 2.727, 8.899], [0.395, 8.676, 2.135], [2.883, 1.598, 4.566], [8.143, 9.36, 10.398], [7.72, 4.349, 0.218], [4.925, 1.354, 0.107], [3.734, 7.065, 1.789], [5.959, 7.798, 10.361], [10.049, 7.281, 7.029], [4.898, 1.371, 6.657], [5.161, 7.309, 4.407], [3.669, 6.709, 8.631], [9.598, 4.26, 7.346], [9.987, 7.442, 9.72], [9.056, 10.324, 2.022], [1.199, 10.523, 10.726], [5.319, 8.141, 6.995], [7.816, 6.982, 5.237], [5.141, 3.031, 4.45], [7.117, 0.032, 7.092], [3.148, 9.993, 9.149], [1.417, 3.187, 5.955], [6.659, 5.558, 3.222], [7.309, 3.05, 5.654], [10.853, 8.66, 4.499], [0.702, 0.093, 6.589], [1.544, 5.227, 9.782], [7.772, 6.94, 8.593], [9.513, 2.787, 1.494], [0.526, 9.266, 8.341], [7.082, 8.425, 3.386], [4.512, 9.803, 5.027], [6.17, 10.437, 9.52], [8.994, 10.146, 5.291], [3.824, 3.938, 6.89], [0.151, 2.261, 8.311], [9.018, 4.298, 3.715], [0.209, 2.588, 3.481], [6.182, 5.262, 7.068], [6.187, 9.734, 1.176], [6.444, 2.756, 1.905], [3.932, 3.926, 0.474], [9.991, 2.047, 5.861], [10.062, 4.068, 10.307], [1.324, 3.301, 0.487], [8.834, 9.269, 7.806], [8.46, 1.895, 3.593], [2.544, 1.626, 8.803], [2.187, 8.034, 10.677], [8.944, 7.567, 1.545], [0.397, 6.073, 4.63], [1.255, 5.618, 7.148], [9.989, 0.145, 9.561], [1.018, 10.868, 3.679], [2.557, 4.351, 2.64], [6.706, 0.311, 4.421], [2.913, 6.169, 5.037], [4.848, 0.36, 2.655], [5.669, 5.296, 10.047], [3.473, 10.151, 0.91], [8.54, 1.827, 7.79], [7.962, 1.905, 10.517], [1.756, 7.981, 6.339], [0.42, 5.721, 1.14], [2.511, 8.571, 3.721], [2.902, 1.78, 1.735]], "Si": [[4.029, 0.73, 1.298], [9.677, 2.924, 3.096], [0.535, 4.631, 10.933], [9.151, 7.732, 8.335], [8.867, 3.186, 0.084], [6.705, 6.931, 4.046], [6.526, 9.299, 10.626], [1.471, 6.409, 5.79], [2.535, 9.608, 10.59], [2.672, 3.336, 1.377], [9.862, 2.701, 7.396], [1.068, 9.314, 3.49]], "Y": [[4.644, 8.837, 2.593], [1.412, 7.269, 8.667], [1.732, 6.496, 2.656], [3.112, 3.852, 4.791], [3.734, 6.167, 10.789], [9.434, 5.462, 5.652], [1.97, 3.638, 8.022], [7.19, 0.611, 2.12], [4.51, 0.756, 8.739], [8.03, 6.523, 10.854], [10.262, 9.363, 0.155], [6.876, 9.293, 5.821]]}}, "run_times": ["melt and quench on the learned potential PET-MAD-S 1.6 (with VASP's single points, to correct its pressure), 6 runs (96 to 102 atoms): 6,607 to 10,353 s each on 4 vCPUs (AMD EPYC).", "r²SCAN+rVV10 relaxation in VASP, 6 runs (96 to 102 atoms): 234 to 477 s each on 16 vCPUs (AMD EPYC, Intel Xeon).", "r²SCAN response to a field in VASP, 4 runs (96 to 102 atoms): 892 to 1,740 s each on 16 vCPUs (AMD EPYC, Intel Xeon).", "r²SCAN+rVV10 force constants in VASP, 4 runs (96 to 102 atoms): 483 to 1,546 s each on 16 vCPUs (AMD EPYC, Intel Xeon).", "r²SCAN+rVV10 elastic constants in VASP, 6 runs (96 to 102 atoms): 704 to 1,409 s each on 16 vCPUs (AMD EPYC, Intel Xeon).", "HSE06 levels in VASP, 4 runs (96 to 102 atoms): 180 to 244 s each on 16 vCPUs (AMD EPYC, Intel Xeon).", "r²SCAN optical spectrum in VASP, 4 runs (96 to 102 atoms): 384 to 739 s each on 16 vCPUs (AMD EPYC)."]}